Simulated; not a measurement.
{"formula": "Nb2O5", "space_group": "C2/m", "property": "vacancy", "of": {"defect": "O vacancy", "site": ["O", "4i", 0.0522, 0, 0.6481], "charge": 0}, "method": {"name": "r²SCAN supercell, relaxed in a fixed cell", "program": "dft", "known_error": "In 25 pure metals the vacancy's energy was 0.3 eV from the measured one on average and up to 1.1 eV off, and O's in twelve oxides 0.8 eV and up to 1.9; no alloy or metallic compound was checked, and of magnetic compounds only two oxides, whose O vacancies were 0.3 and 0.9 eV too high."}, "notes": ["It is in a supercell of 168 atoms that repeats every 11.4 Å.", "In the compound the chemical potential of O is at most its element's, and wherever it is lower, the vacancy costs less by as much.", "This functional tends to spread electrons that may really be localised, with a distortion and a deep level, and no starting structure was made to localise one.", "Only the neutral defect was calculated, though in a crystal with a gap a charged one may cost less.", "An element's sites are numbered in the order in which the structure lists them.", "The remaining notes are on the crystal's structure and ground state.", "The gap in r²SCAN is typically 20 to 30% too narrow, by our tests."], "caution": "Some of these results are doubtful; see the notes after them.", "structure": {"cell": {"a": 28.752, "b": 3.8, "c": 17.712, "beta": 125.08}, "sites": [["Nb", "4i", 0.0203, 0, 0.3707], ["Nb", "4i", 0.0613, 0, 0.1015], ["Nb", "4i", 0.0751, 0, 0.9024], ["Nb", "4i", 0.1122, 0, 0.6332], ["Nb", "4i", 0.1548, 0, 0.3714], ["Nb", "4i", 0.2079, 0, 0.9021], ["Nb", "4i", 0.2476, 0, 0.6325], ["Nb", "4i", 0.3417, 0, 0.8994], ["O", "4i", 0.015, 0, 0.9403], ["O", "4i", 0.0246, 0, 0.7828], ["O", "4i", 0.0522, 0, 0.6481], ["O", "4i", 0.0652, 0, 0.5004], ["O", "4i", 0.0919, 0, 0.3687], ["O", "4i", 0.102, 0, 0.2238], ["O", "4i", 0.1298, 0, 0.0742], ["O", "4i", 0.1447, 0, 0.9132], ["O", "4i", 0.1689, 0, 0.7802], ["O", "4i", 0.1875, 0, 0.6371], ["O", "4i", 0.2082, 0, 0.5012], ["O", "4i", 0.23, 0, 0.3581], ["O", "4i", 0.2734, 0, 0.0615], ["O", "4i", 0.2855, 0, 0.9148], ["O", "4i", 0.3041, 0, 0.7764], ["O", "4i", 0.3311, 0, 0.6404], ["O", "4i", 0.3764, 0, 0.3557], ["O", "4i", 0.4114, 0, 0.0551], ["O", "4i", 0.4255, 0, 0.9113], ["O", "4i", 0.4808, 0, 0.6472]], "relaxed_in": "r²SCAN", "starting_structure": "a calculated one from the Materials Project"}, "values": {"formation_energy_with_its_atom_put_in_its_element_eV": 3.15, "the_same_with_no_atom_moved_eV": 6.12, "element_as": "O₂ molecules", "change_of_net_moment_muB": 0.0}, "ground_state": {"method": "r²SCAN", "program": "dft", "energy_above_hull_meV_per_atom": 0, "magnetic_order": "none"}, "notes_on_the_results": {"notes": ["Of the sites that DFT relaxed, the cheapest is O3.", "Relaxing moves the nearest atoms: 2 Nb by 0.35 Å outwards on average. The distances that shorten by 0.4 Å or more, to under 3.6 Å, are 2 O–O from 4.14 to 3.39 Å.", "The crystal's gap in r²SCAN is 2.14 eV, and the vacancy leaves 2.0 electrons in the conduction band or near it. Electrons or holes crowd the band of so small a cell, and an estimate of that, 0.53 eV, has been taken off the energy. Even so, the vacancy's energy can lie 0.5 eV from a lone one's.", "A learned potential (PET-OMat) gave DFT its first guesses, and found no other low minimum by pushing the atoms around this vacancy. From the undistorted crystal, DFT reached the same energy. Also relaxed: O4, 0.20 eV higher (its largest move is Nb's 0.46 Å and its highest filled level lies about 2.4 eV above the valence band); O17 from a pushed guess, 0.16 eV higher (its largest move is O's 0.30 Å and its highest filled level lies about 2.6 eV above the valence band); O17 from its first guess, 0.19 eV higher (its largest move is O's 0.28 Å and its highest filled level lies about 2.6 eV above the valence band); O20 from a pushed guess, 0.21 eV higher; O20 from its first guess, 0.26 eV higher; O11, 0.84 eV higher; O10, 0.85 eV higher; O5, 0.88 eV higher. Further sites were relaxed only with that potential, which puts O9, O15, O12 and 10 more higher, though it can misrank them."]}, "run_times": {"this_property": ["Choice of a supercell: 1 s on 16 vCPUs (Intel Xeon).", "The learned potential PET-OMat, relaxations of a supercell with a vacancy (167 atoms, 20 defect positions): 13 min on 16 vCPUs (Intel Xeon).", "r²SCAN relaxation in a fixed cell, 16 runs (4 k-points): from 64 s to 3.0 min (both of those: 167 atoms, 6 steps) on 16 vCPUs (AMD EPYC), summing to 28 min.", "r²SCAN single point, 40 runs: from 42 s (167 atoms, 4 k-points) to 3.0 min (167 atoms, 4 k-points, spin-polarised) on 16 vCPUs (AMD EPYC), summing to 62 min.", "r²SCAN single point (56 atoms, 12 k-points): 25 s on 4 vCPUs (Intel Xeon 6975P-C).", "Together these used 27 vCPU-hours.", "Its runs, timed or not, include those on the perfect crystal, but not any shared ones behind its element's energy."]}}